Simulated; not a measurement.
{"formula": "Sc6GeAs5", "space_group": "C2/m", "property": "Bader charges", "method": {"name": "r²SCAN, with Bader's analysis of the density", "program": "our DFT code", "known_error": "In our tests on over 100 crystals, our DFT code's and VASP's mean charges of an element differed by 0.01 e in the median, and by about 0.3 e at most, in perchlorates, where our DFT code's match a calculation with all the electrons."}, "notes": ["A Bader charge is not an oxidation state: in a salt it's usually smaller, and in an alloy it also counts how the atoms share the space.", "Our own script averages the atoms' charges, and gives any maximum of the density on a bond between two like atoms of a non-metal or metalloid to those atoms.", "Electrons between the atoms, as in an electride, count as an atom's unless the density has a maximum there."], "values": {"mean_charges_e": {"Sc": 1.65, "Ge": -1.64, "As": -1.65}, "mean_basin_volumes_Å3": {"Sc": 11.2, "Ge": 30.2, "As": 29.9}}, "structure": {"cell": {"a": 6.712, "b": 11.645, "c": 6.708, "beta": 109.56}, "sites": [["Sc", "4i", 0.2511, 0, 0.7497], ["Sc", "8j", 0.2494, 0.3326, 0.75], ["Ge", "2a", 0, 0, 0], ["As", "2d", 0, 0.5, 0.5], ["As", "4g", 0, 0.3334, 0], ["As", "4h", 0, 0.1667, 0.5]], "relaxed_in": "r²SCAN", "starting_structure": "a calculated one from the Alexandria database"}, "ground_state": {"method": "r²SCAN", "program": "our DFT code", "energy_above_hull_meV_per_atom": 50, "magnetic_order": "none"}, "run_times": {"this_property": ["Our DFT code, r²SCAN single point with Bader charges (12 atoms, 420 k-points): 24 s on 16 vCPUs (AMD EPYC)."]}}